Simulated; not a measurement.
{"formula": "CaNi3Si2", "space_group": "C2/m", "property": "plasma frequency and Fermi velocity", "method": {"name": "r²SCAN", "program": "The DFT code and BoltzTraP2 26.3.1", "known_error": "In our tests on 28 metals, its plasma frequencies missed the measured ones by 13% in the median and were mostly too high, most of all in the magnets Fe and FeSn, at 1.7 and 2.6 times the measured."}, "notes": ["BoltzTraP2 interpolated the bands from 2576 irreducible k-points. The sums over the Fermi surface are at 300 K, without spin–orbit coupling. The plasma frequency is Drude's, unscreened. All electrons are taken to have one mean free path λ, which isn't calculated. Correlations that make electrons heavier are left out."], "values": {"plasma_frequency_eV": 3.6, "rms_fermi_velocity_1e5_m_per_s": 3.5, "resistivity_times_mean_free_path_1e-16_ohm_m2": 14.4, "lowest_plasma_frequency_eV": 2.68, "highest_plasma_frequency_eV": 4.32, "resistivity_times_mean_free_path_along_best_axis_1e-16_ohm_m2": 10.8, "resistivity_times_mean_free_path_along_worst_axis_1e-16_ohm_m2": 22.9}, "structure": {"cell": {"a": 14.157, "b": 3.808, "c": 7.104, "beta": 113.92}, "sites": [["Ca", "4i", 0.157, 0, 0.0741], ["Ni", "4i", 0.0304, 0, 0.3566], ["Ni", "4i", 0.3194, 0, 0.5664], ["Ni", "4i", 0.4086, 0, 0.3385], ["Si", "4i", 0.1769, 0, 0.6397], ["Si", "4i", 0.482, 0, 0.8204]], "relaxed_in": "r²SCAN", "starting_structure": "a calculated one from the Alexandria database"}, "ground_state": {"method": "r²SCAN", "program": "dft", "energy_above_hull_meV_per_atom": 58, "magnetic_order": "none"}, "notes_on_the_results": {"notes": ["The plasma frequency is 4.32 eV along b, 3.61 at 15° from a and 2.68 at 15° from the normal to the ab plane, with a root mean square of 3.60. On their own k-mesh, these sums have 0.59 states per eV and atom at the Fermi level.", "The resistivity times λ is 10.8 × 10⁻¹⁶ Ω m² along b, 13.9 at 18° from a and 22.9 at 18° from the normal to the ab plane, with a harmonic mean of 14.4.", "The remaining notes are on the crystal's structure and ground state.", "The crystal lies 58 meV per atom above another structure of this formula, one from our own calculations in space group Imma."]}, "run_times": {"this_property": ["r²SCAN single point with band energies, 9 runs (12 atoms, 288 k-points): from 18 s (bands at 121 k-points) to 36 s (bands at 859 k-points) on 16 vCPUs, summing to 4.0 min.", "BoltzTraP2, band interpolation and Boltzmann transport, 4 runs (12 atoms, 7 bands): from 4 s (121 irreducible k-points) to 27 s (2,576 irreducible k-points) on 4 vCPUs (Intel Xeon), summing to 41 s.", "Together these used 67 vCPU-minutes."]}}